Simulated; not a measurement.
{"formula": "Hf4CP2N", "space_group": "P-3m1", "property": "Bader charges", "method": {"name": "r²SCAN, with Bader's analysis of the density", "program": "our DFT code", "known_error": "In our tests on over 100 crystals, our DFT code's and VASP's mean charges of an element differed by 0.01 e in the median, and by about 0.3 e at most, in perchlorates, where our DFT code's match a calculation with all the electrons."}, "notes": ["A Bader charge is not an oxidation state: in a salt it's usually smaller, and in an alloy it also counts how the atoms share the space.", "Our own script averages the atoms' charges, and gives any maximum of the density on a bond between two like atoms of a non-metal or metalloid to those atoms.", "Electrons between the atoms, as in an electride, count as an atom's unless the density has a maximum there.", "The values leave out spin–orbit coupling."], "structure": {"cell": {"a": 3.397, "c": 11.897}, "sites": [["Hf", "2d", "1/3", "2/3", 0.1046], ["Hf", "2d", "1/3", "2/3", 0.3979], ["C", "1a", 0, 0, 0], ["P", "2d", "1/3", "2/3", 0.7465], ["N", "1b", 0, 0, 0.5]], "relaxed_in": "r²SCAN", "starting_structure": "a calculated one from the Open Quantum Materials Database"}, "values": {"mean_charges_e": {"Hf": 1.87, "C": -2.21, "P": -1.64, "N": -1.99}, "mean_basin_volumes_Å3": {"Hf": 12.2, "C": 14.7, "P": 21.1, "N": 12.9}}, "ground_state": {"method": "r²SCAN", "program": "our DFT code", "energy_above_hull_meV_per_atom": 97, "magnetic_order": "none"}, "run_times": {"this_property": ["Our DFT code, r²SCAN single point with Bader charges (8 atoms, 972 k-points): 41 s on 4 vCPUs (Intel Xeon)."]}}